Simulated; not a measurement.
{"formula": "SmTiGe", "space_group": "I4/mmm", "property": "magnetic moments under pressure", "method": {"name": "r²SCAN, from cells of slightly less and more volume with the shape and atoms relaxed, at 0 K", "program": "our DFT code", "known_error": "In our tests of r²SCAN on three strongly magnetic metals, the net moment's fall with pressure was within 12% of the measured one in two of them, but three times too small in YFe₂, and in 29 crystals whose d ln m/d ln V was 1 or more, another meta-GGA found no magnetic order in half, and typically differed by a factor of two in the rest; none of those tests used our PAW files with 4f in the core."}, "notes": ["The remaining notes are on the crystal's structure and ground state.", "Sm is calculated as trivalent, with its 4f electrons held in the core, so their moment and levels are left out. Its PAW file is pslibrary's, regenerated with an added f projector that was set by agreement with VASP.", "r²SCAN can give a metal moments that are too large, or that the real one lacks, and can choose the wrong order."], "values": {"log_moment_slope_with_log_volume": 0.42, "hydrostatic_bulk_modulus_GPa": 85.3}, "structure": {"cell": {"a": 4.106, "c": 15.7}, "sites": [["Sm", "4e", 0, 0, 0.1742], ["Ti", "4c", 0, 0.5, 0], ["Ge", "4e", 0, 0, 0.3808]], "relaxed_in": "r²SCAN", "starting_structure": "a measured one from the Crystallography Open Database"}, "ground_state": {"method": "r²SCAN", "program": "our DFT code", "energy_above_hull_meV_per_atom": 0, "magnetic_order_without_4f_moments": "ferromagnetic"}, "notes_on_the_results": {"notes": ["With 2% less and more volume (steps of 0.02 in ln V), and the shape and atoms relaxed, in the same magnetic order, the pressure changes by +1.78 and −1.63 GPa, which is a bulk modulus of 85.3 GPa. Each 1% of volume changes a by 0.34% and c by 0.31%.", "The integral of the spin density's size, which is 0.72 μB per atom, changes by −0.82% when squeezed and by +0.85% when stretched, so d ln m/d ln V is 0.42. The net moment changes by −0.008 and +0.008 μB per formula unit."]}, "run_times": {"this_property": ["Our DFT code, r²SCAN relaxation in a fixed cell, 5 runs (6 atoms, 800 k-points, spin-polarised): from 12 s (2 steps) to 24 s (4 steps) on 16 vCPUs (AMD EPYC), summing to 84 s."]}}